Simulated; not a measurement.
{"formula": "HfTaNiP", "space_group": "P2_1/m", "property": "optical response and colour of a metal", "method": {"name": "r²SCAN", "program": "dft", "known_error": "In our tests on 21 metals, its reflectance near 633 nm missed the measured one by 4 percentage points in the median, but by 19 to 28 in copper, TiN and AuAl₂, and in an earlier test by 38 in VN."}, "notes": ["The spectrum is that of independent particles, without local fields or spin–orbit coupling. The free electrons' damping isn't calculated, but taken as 0.1 eV. The transitions between bands are smeared by 0.1 eV, and their lifetimes, which would smooth peaks and dips, are left out.", "A reflectance is a flat surface's at normal incidence, and the colour is that of its mirror reflection in daylight. They and ε are means over polarisations. The film is free-standing and has that mean ε, and the sunlight is AM1.5G. The sphere is far smaller than the wavelength, and a value for a range is a mean over photon energy.", "The lowest plasmon is taken as the first energy at which ε₁ rises through zero with an ε₂ under 2, or under 5 if that zero is sharp. The strongest peak of energy loss can lie far higher. Over 8 eV ε₁ often grazes zero, so the plasmon can be many eV wide, and another zero could have counted. Its energy hasn't been tested against measurement."], "values": {"unscreened_plasma_energy_of_free_electrons_eV": 3.87, "least_unscreened_plasma_energy_over_polarisations_eV": 2.68, "polarisation_of_plasmon_and_onset": "in the direction in which the crystal conducts best", "lowest_plasmon_eV": 20.34, "interband_onset_eV": null, "reflectance_percent": {"450 nm": 45, "550 nm": 44, "633 nm": 48, "650 nm": 49}, "permittivity_at_633_nm": {"ε1": 5.0, "ε2": 18}, "interband_ε2": {"0.5 eV": 40, "0.75 eV": 32, "1 eV": 27, "1.25 eV": 21, "1.5 eV": 18, "2 eV": 17, "3 eV": 15, "5 eV": 12}, "colour_CIELAB": {"L*": 73, "a*": 3, "b*": 1, "C*": 3}, "sunlight_absorbed_by_an_opaque_piece_percent": 49, "daylight_through_a_10_nm_film_percent": 28, "width_of_hyperbolic_range_eV": 0.0, "absorption_of_a_small_sphere_in_water_um2_per_um3": {"400 to 700 nm": 12, "700 to 1350 nm": 5.9}, "mean_interband_ε2_from_800_to_2500_nm": 27}, "structure": {"cell": {"a": 5.093, "b": 3.517, "c": 7.192, "beta": 110.31}, "sites": [["Hf", "2e", 0.2025, 0.25, 0.4197], ["Ta", "2e", 0.1968, 0.25, 0.9277], ["Ni", "2e", 0.6382, 0.25, 0.7952], ["P", "2e", 0.6447, 0.25, 0.2795]], "relaxed_in": "r²SCAN", "starting_structure": "a calculated one, made by putting other elements into a structure from the Materials Project or the Crystallography Open Database and relaxing it with the learned potential PET-OMat"}, "ground_state": {"method": "r²SCAN", "program": "dft", "energy_above_hull_meV_per_atom": 43, "magnetic_order": "none"}, "notes_on_the_results": {"notes": ["The free electrons' plasma energy is 3.87 eV (5.3 along b, 3.2 at 18° from a and 2.7 at 38° from c). The plasmon is given for light polarised in the direction in which the crystal conducts best. That polarisation's ε₁ first rises through zero at 1.85 eV, but with an ε₂ of 16 that is too damped to count as a plasmon. The lowest zero that is sharp, or has little loss, is the plasmon at 20.34 eV.", "For light polarised in the direction in which the crystal conducts best, the ε₂ of the transitions between bands is already over 1 at 0.3 eV, the lowest energy that is looked at, so no onset is given. A clear window, in which it stays under 1 just above the plasmon, is looked for only where the plasmon lies under 5 eV.", "At 633 nm, depending on the polarisation, the reflectance runs from 46 to 50%, a contrast of 4 points.", "The absorption of a small sphere of it in water has no strong, clear peak between 0.5 and 5 eV, but rises to 37 μm² per μm³ by 5 eV. The sphere's plasmon needs ε₁ near −3.5 and a small ε₂.", "From 0.57 eV to 1.84 eV, ε₁ is negative for one polarisation and positive for another, and that is the widest of several such stretches. But to count as hyperbolic it has to be larger in size than ε₂ in both, and no such range is 0.05 eV wide. Within that stretch it comes nearest at 0.80 eV, where ε is −24 + 32i along b and 9.7 + 35i at 44° from c."]}, "run_times": {"this_property": ["r²SCAN single point with independent-particle optics (8 atoms, 528 k-points, 264-point k-mesh for the optics, 132 bands, k·p interpolation between the k-points): 2.3 min on 4 vCPUs (AMD EPYC)."]}}